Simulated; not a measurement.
{"formula": "Zn2Sn2As3P", "space_group": "C2", "property": "self-trapping of a carrier as a small polaron", "of": {"carrier": "electron"}, "method": {"name": "r²SCAN+rVV10 supercell at one k-point, searched from several distortions in PBEsol, with the carrier's self-interaction avoided by taking its energy from an orbital of the distorted, neutral cell and its forces from a run with a twentieth of it", "program": "VASP 6.6.1, with our DFT code for the permittivities", "known_error": "In 34 cases in oxides and halides, of which only three were free holes, it agreed with measurement on whether a carrier traps itself."}, "notes": ["A starting distortion around a single atom was calculated for Sn and Zn, and for no other element.", "Only a few of the crystal's bonds and sites were distorted, so a trap elsewhere isn't ruled out.", "The values leave out spin–orbit coupling."], "caution": "The crystal's structure or ground state is in some doubt; see the notes after the results.", "structure": {"cell": {"a": 12.968, "b": 5.792, "c": 5.775, "beta": 116.44}, "sites": [["Zn", "4c", 0.1206, 0, 0.8604], ["Sn", "4c", 0.1244, 0.4877, 0.3776], ["As", "2a", 0, 0.7662, 0], ["As", "4c", 0.2499, 0.7416, 0.7769], ["P", "2b", 0, 0.2252, 0.5]], "relaxed_in": "r²SCAN+rVV10", "starting_structure": "a calculated one from the Open Quantum Materials Database"}, "values": {"trapping_energy_eV": 0.0}, "ground_state": {"method": "r²SCAN+rVV10", "program": "our DFT code", "energy_above_hull_meV_per_atom": 2, "magnetic_order": "none"}, "notes_on_the_results": {"notes": ["The supercell has 48 atoms, and its images lie 10.8 Å apart. In that cell, at one mean-value k-point, away from Γ, VASP relaxed three starting distortions with PBEsol, in which none bound the electron, and then the likeliest of them with r²SCAN+rVV10. In r²SCAN+rVV10, at that k-point, the undistorted cell's lowest empty orbital is 40% on Sn, 33% on As, 18% on Zn and 9% on P, counting only what lies within spheres about the atoms, which would miss much of it if it is s-like.", "No self-trapped electron was found. From the likeliest starting structure it spread too far to count as localised in both functionals, even when the forces that it exerts on the atoms were artificially increased. So the trapping energy is given as 0. A large polaron, wider than the cell, isn't ruled out.", "The remaining notes are on the crystal's structure and ground state.", "At its size, the gap in r²SCAN+rVV10 is typically 20 to 40% too narrow, by our tests, and can be under half the real one."]}, "run_times": {"this_property": ["Our DFT code, r²SCAN single point, 2 runs (8 atoms): 11 s (48 k-points) and 22 s (200 k-points) on 4 vCPUs (AMD EPYC).", "Our DFT code, r²SCAN single point with band energies (8 atoms, 135 k-points, bands at 172 k-points): 15 s on 16 vCPUs (AMD EPYC).", "Our DFT code, r²SCAN single point with band energies (8 atoms, 135 k-points, bands at 5 k-points): 19 s on 4 vCPUs (AMD EPYC).", "Our DFT code, r²SCAN DFPT Γ-point phonons, permittivity and Born charges with their ground state (8 atoms, 200 k-points, further k-points of its own for the field's response): 3.7 min on 16 vCPUs (AMD EPYC).", "pydefect, finite-size charge corrections: 4 s on 4 vCPUs (AMD EPYC)."]}}